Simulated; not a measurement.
{"formula": "CsRbGeO3", "space_group": "C2/m", "property": "effective masses", "method": {"name": "r²SCAN without spin–orbit coupling or phonons, as the bare bands' conductivity masses, averaged over each edge's carriers at 300 K", "program": "The DFT code and BoltzTraP2 26.3.1", "known_error": "We have no test on bands as narrow as its holes', whose masses depend strongly on the functional, and whose real carriers often hop as small polarons, while in our tests the electrons' masses of 12 semiconductors were 8% off HSE06's."}, "notes": ["A carrier's mass is the harmonic mean over directions.", "The distance to the next band is the least at one k-point, among the states within 0.1 eV of the edge.", "Coordinates of k are in the reciprocal axes of the conventional cell.", "The remaining notes are on the crystal's structure and ground state.", "The gap in r²SCAN is typically 20 to 30% too narrow, by our tests."], "structure": {"cell": {"a": 11.945, "b": 6.232, "c": 8.507, "beta": 128.42}, "sites": [["Cs", "4i", 0.1896, 0, 0.7939], ["Rb", "4i", 0.4395, 0, 0.6654], ["Ge", "4i", 0.1233, 0, 0.1872], ["O", "4g", 0, 0.2058, 0], ["O", "4i", 0.1235, 0, 0.3891], ["O", "4i", 0.2853, 0, 0.2336]], "relaxed_in": "r²SCAN", "starting_structure": "a calculated one, made by putting other elements into a structure from the Materials Project or the Crystallography Open Database and relaxing it with the learned potential PET-OMat"}, "values": {"electron_mass_mₑ": 0.43, "electron_masses_by_direction_mₑ": {"normal to the bc plane": 0.41, "along c": 0.42, "along b": 0.45}, "electron_density_of_states_mass_mₑ": 0.42, "effective_density_of_conduction_states_at_300_K_per_cm3": 6.9e+18, "conduction_bottom_at": "Γ", "distance_to_the_next_conduction_band_eV": 1.99, "hole_mass_mₑ": 14, "hole_masses_by_direction_mₑ": {"at 6° from [10−1]": 9.2, "at 17° from [101]": 14, "along b": 31}, "hole_density_of_states_mass_mₑ": 17, "effective_density_of_valence_states_at_300_K_per_cm3": 1.7e+21, "valence_top_at": "zone-boundary point k = (1, 0, −0.5)", "distance_to_the_next_valence_band_eV": 0.0}, "ground_state": {"method": "r²SCAN", "program": "dft", "energy_above_hull_meV_per_atom": 2, "magnetic_order": "none"}, "run_times": {"this_property": ["r²SCAN single point with band energies, 5 runs (12 atoms, 45 k-points): from 7 s (bands at 72 k-points) to 14 s (bands at 320 k-points) on 16 vCPUs, summing to 53 s.", "r²SCAN single point with band energies (12 atoms, 45 k-points, bands at 1 k-point): 9 s on 4 vCPUs (Intel Xeon).", "BoltzTraP2, band interpolation and Boltzmann transport (12 atoms, 7 bands, 462 irreducible k-points): 9 s on 4 vCPUs (AMD EPYC).", "Together these used 15 vCPU-minutes."]}}